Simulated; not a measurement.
{"formula": "TaNb6Ru", "space_group": "I4/mmm", "property": "electric field gradients and quadrupole couplings", "method": {"name": "r²SCAN", "program": "dft", "known_error": "In our tests on 74 crystals, 83 quadrupole couplings of various elements lay typically 10% from the measured ones, and within 25% four times in five, though small ones can be far off."}, "notes": ["The gradients are for atoms at rest. Vzz is the tensor's principal value of largest size. A coupling is the size of eQVzz/h, for the isotope's tabulated quadrupole moment Q (Stone, IAEA, INDC(NDS)-0833, 2021). A site's number counts its element's sites in the structure's order.", "Spin–orbit coupling is left out, which can move the gradients at and beside Ta. In our tests it moved some heavy elements' by next to nothing, and Bi's in Bi₂Se₃ by over half."], "caution": "Some of these results are doubtful; see the notes after them.", "values": {"sites": {"Ta": {"Vzz_1e21_V_per_m2": -13.3, "asymmetry": 0.0, "isotope": "181Ta", "quadrupole_coupling_size_MHz": 1016, "highest_NQR_line_MHz": 218}, "Nb1": {"Vzz_1e21_V_per_m2": 2.63, "asymmetry": 0.0, "Vzz_axis": "along c", "isotope": "93Nb", "quadrupole_coupling_size_MHz": 20.4, "highest_NQR_line_MHz": 3.4}, "Nb2": {"Vzz_1e21_V_per_m2": -0.95, "asymmetry": 0.46, "Vzz_axis": "at right angles to c", "isotope": "93Nb", "quadrupole_coupling_size_MHz": 7.35, "highest_NQR_line_MHz": 1.2}, "Ru": {"Vzz_1e21_V_per_m2": 1.59, "asymmetry": 0.0, "isotope": "101Ru", "quadrupole_coupling_size_MHz": 17.7, "highest_NQR_line_MHz": 5.32}}}, "structure": {"cell": {"a": 4.606, "c": 13.072}, "sites": [["Ta", "2a", 0, 0, 0], ["Nb", "4e", 0, 0, 0.246], ["Nb", "8g", 0, 0.5, 0.1228], ["Ru", "2b", 0, 0, 0.5]], "relaxed_in": "r²SCAN", "starting_structure": "a calculated one from the Alexandria database"}, "ground_state": {"method": "r²SCAN", "program": "dft", "energy_above_hull_meV_per_atom": 29, "magnetic_order": "none"}, "notes_on_the_results": {"notes": ["By Löwdin's projections, Nb1's d orbitals hold 4.38 electrons, and dxy + dx²−y² − (dxz + dyz)/2 − dz² is 0.00, with z along the axis of Vzz; Nb2's d orbitals hold 4.31 electrons, and dxy + dx²−y² − (dxz + dyz)/2 − dz² is +0.15, with z along the axis of Vzz. These counts move charge from anions to cations, so they compare only between sites with like neighbours, and to about 0.03 electron. A positive imbalance makes Vzz more positive, but uneven p orbitals, which aren't counted, often outweigh it.", "At Ta and Ru, a coarser mesh of k-points may change the gradient by up to a quarter, or by 0.04 × 10²¹ V/m² where it is small."]}, "run_times": {"this_property": ["r²SCAN single point with electric field gradients (8 atoms, 3,087 k-points): 10 s on 16 vCPUs (AMD EPYC).", "r²SCAN single point with electric field gradients (8 atoms, 1,600 k-points): 17 s on 4 vCPUs (AMD EPYC).", "r²SCAN single point (8 atoms, 800 k-points): 16 s on 4 vCPUs (AMD EPYC).", "Together these used 4.9 vCPU-minutes."]}}